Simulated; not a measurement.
{"formula": "Ba8V7O22", "space_group": "C2/m", "property": "effective masses", "method": {"name": "r²SCAN+U without spin–orbit coupling or phonons, as the bare bands' conductivity masses, averaged over each edge's carriers at 300 K", "program": "The DFT code and BoltzTraP2 26.3.1", "known_error": "We have no test on magnets or on bands as narrow as its electrons', whose masses depend strongly on the functional and the U, and whose real carriers often hop as small polarons."}, "notes": ["A carrier's mass is the harmonic mean over directions.", "The distance to the next band is the least at one k-point, among the states within 0.1 eV of the edge.", "A density-of-states mass is that of one band with both spins which would hold as many carriers.", "The moments are held in their order, which a real crystal may have lost at 300 K. Another order, even of nearly the same energy, can halve or double a heavy mass.", "Values are capped at 50 mₑ. A heavier mass is only rough, and the interpolation's noise can make it far too light.", "These masses can depend strongly on the U, and with the same U two codes differed by a quarter in one of our tests. Real carriers in such a crystal may hop as small polarons, which are left out.", "Coordinates of k are in the reciprocal axes of the conventional cell.", "The remaining notes are on the crystal's structure and ground state.", "In our tests on oxides, the gap in r²SCAN with a U missed measured ones by 0.5 eV on average, and was about as often too wide as too narrow.", "r²SCAN+U can choose the wrong magnetic order, or give one to a crystal that really has none.", "With a U, an order of the d orbitals can distort a crystal far more than it really does."], "caution": "Some of these results are doubtful; see the notes after them.", "values": {"electron_mass_mₑ": 9.1, "electron_masses_by_direction_mₑ": {"along b": 3.5, "along a": 22, "normal to the ab plane": "over 50"}, "electron_density_of_states_mass_mₑ": 5.6, "effective_density_of_conduction_states_at_300_K_per_cm3": 3.3e+20, "conduction_bottom_at": "near k = (0.05, 0.51, −0.51)", "distance_to_the_next_conduction_band_of_its_spin_eV": 0.06, "distance_to_the_conduction_bottom_of_the_other_spin_eV": 0.42, "hole_mass_mₑ": 2.4, "hole_masses_by_direction_mₑ": {"along b": 0.81, "at 2° from the normal to the bc plane": "over 50", "at 2° from c": "over 50"}, "hole_density_of_states_mass_mₑ": 5.8, "effective_density_of_valence_states_at_300_K_per_cm3": 3.5e+20, "valence_top_at": "zone-boundary point k = (0.5, 0.5, 0)", "distance_to_the_next_valence_band_of_its_spin_eV": 0.0, "distance_to_the_valence_top_of_the_other_spin_eV": 2.21}, "structure": {"cell": {"a": 10.033, "b": 5.775, "c": 19.442, "beta": 100.34}, "sites": [["Ba", "4i", 0.1198, 0, 0.3157], ["Ba", "4i", 0.1808, 0, 0.5435], ["Ba", "4i", 0.3171, 0, 0.9526], ["Ba", "4i", 0.3911, 0, 0.1674], ["V", "2a", 0, 0, 0], ["V", "4i", 0.046, 0, 0.1339], ["V", "4i", 0.2549, 0, 0.7679], ["V", "4i", 0.4626, 0, 0.3963], ["O", "4i", 0.0991, 0, 0.7997], ["O", "4i", 0.1714, 0, 0.0615], ["O", "4i", 0.2559, 0, 0.68], ["O", "4i", 0.3174, 0, 0.4317], ["O", "4i", 0.4114, 0, 0.3083], ["O", "8j", 0.0532, 0.2258, 0.934], ["O", "8j", 0.0545, 0.2561, 0.4241], ["O", "8j", 0.1495, 0.2509, 0.1921]], "relaxed_in": "r²SCAN+U (U = 1 eV on V)", "starting_structure": "a measured one from the Crystallography Open Database"}, "ground_state": {"method": "r²SCAN+U", "program": "dft", "energy_above_hull_meV_per_atom": 0, "magnetic_order": "ferromagnetic", "kind_of_order_is_decided_in_this_method": false}, "notes_on_the_results": {"notes": ["Electrons, whose edge lies at a point near k = (0.05, 0.51, −0.51): 3.51 mₑ along b, 22.5 along a and 5700 normal to the ab plane, with a harmonic mean of 9.12. Their density-of-states mass, that of one band with both spins which would hold as many carriers as all their valleys do, is 5.61 mₑ. At the edge's own wavevector, the next band of its spin lies 0.16 eV higher. Among the states within 0.1 eV of the edge, that vertical distance falls to about 0.06 eV. The other spin's edge lies about 0.42 eV higher.", "The valence band comes within 0.02 eV of its top at a point near k = (0.05, 0.51, −0.51) too.", "Holes, whose edge lies at the zone-boundary point k = (0.5, 0.5, 0): 0.81 mₑ along b, 270 at 2° from the normal to the bc plane and 960 at 2° from c, with a harmonic mean of 2.42. Their band comes within 0.02 eV of that edge at a point near k = (0.05, 0.51, −0.51), where the gap counts as direct. Their density-of-states mass, that of one band with both spins which would hold as many carriers as all their valleys do, is 5.81 mₑ. At the edge's own wavevector, the next band of its spin lies 0.01 eV lower. Among the states within 0.1 eV of the edge, that vertical distance falls to zero. The other spin's edge lies about 2.21 eV lower.", "HSE06 puts the conduction bottom at Γ, so the electrons' masses may differ from these.", "HSE06 puts the valence top at zone-boundary point k = (0.5, 0.5, −0.5), so the holes' masses may differ from these.", "The gap of these bands, 0.57 eV, is well under HSE06's, 1.68, but HSE06 can overstate the gaps of such compounds, so either may be the nearer.", "The real crystal may be a metal, without these band edges.", "The remaining notes are on the crystal's structure and ground state.", "The crystal's relaxation began in space group R-3m with 37 atoms in the primitive cell, and didn't keep that symmetry.", "The lowest calculated mixture of competing phases rests on the fitted energy of V, with which that metal's compounds are usually off by 0.1 eV for each of its atoms, and seldom by over 0.3. Alloys and other metal-rich compounds of V are left out in r²SCAN+U, and one of them might lower the mixture."]}, "run_times": {"this_property": ["r²SCAN+U single point with band energies, 6 runs (37 atoms, 84 k-points, spin-polarised): from 2.0 min (bands at 1 k-point) to 13 min (bands at 284 k-points) on 16 vCPUs, summing to 43 min.", "BoltzTraP2, band interpolation and Boltzmann transport (37 atoms, 9 bands, 572 irreducible k-points): 8 s on 4 vCPUs (AMD EPYC).", "Together these used 11 vCPU-hours."]}}